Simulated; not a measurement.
{"formula": "SnSiSe4", "space_group": "P-42c", "property": "second-order optical susceptibility", "method": {"name": "r²SCAN perturbation theory to third order, for the electrons at low frequency with the ions held, on the structure from r²SCAN+rVV10", "program": "The DFT code, with our own scripts for the figures over directions", "known_error": "In our tests on CdTe, ZnGeP₂, GaAs and ZnO, whose gaps in r²SCAN are under 1.5 eV, the largest entries were 1.2, 1.2, 1.35 and 3.2 times those measured with infrared light (ZnO's by Zu et al., arXiv:2304.14532), and a smaller entry was far rougher."}, "notes": ["The response has local fields but no excitons, and keeps r²SCAN's own gap, which is about 0.7 eV on its k-mesh, though a mesh can miss the band edges.", "d is half of χ⁽²⁾, in Voigt's notation with x, y and z along a, b and c. Symmetry, and Kleinman's at low frequency, gives the entries that aren't listed, and all change sign in the inverted crystal.", "A powder's d is Kurtz and Perry's root mean square over orientations, which ignores phase matching. The largest d is a size, without its sign.", "The values leave out spin–orbit coupling."], "caution": "The crystal's structure or ground state is in some doubt; see the notes after the results.", "structure": {"cell": {"a": 5.861, "c": 9.689}, "sites": [["Sn", "2e", 0, 0, 0], ["Si", "2b", 0.5, 0, 0.25], ["Se", "8n", 0.2544, 0.2829, 0.6296]], "relaxed_in": "r²SCAN+rVV10", "starting_structure": "a calculated one from the Alexandria database"}, "values": {"powder_d_pm_per_V": 20.4, "largest_d_with_pump_and_harmonic_polarised_alike_pm_per_V": 27.9, "light_polarised_for_that_d": "at θ = 55° from z and φ = 45° from x", "d_pm_per_V": {"d14": 24.2}, "refractive_indices_for_light_polarised": {"across c": 2.618, "along c": 2.653}, "miller_ratio_pm_per_V": 0.099}, "ground_state": {"method": "r²SCAN+rVV10", "program": "dft", "energy_above_hull_meV_per_atom": 33, "magnetic_order": "none"}, "notes_on_the_results": {"notes": ["Miller's ratio is the powder's d over the cube of the mean linear susceptibility. The run bounds its own numerical error at 0.09 pm/V in an entry of d.", "The remaining notes are on the crystal's structure and ground state.", "At its size, the gap in r²SCAN+rVV10 is typically 20 to 40% too narrow, by our tests, and can be under half the real one."]}, "run_times": {"this_property": ["r²SCAN DFPT Raman tensors and χ⁽²⁾ with their ground state (12 atoms, 48 k-points, 486-point k-mesh for the density and further k-points of its own for the field's response): 12 min on 16 vCPUs (Intel Xeon)."]}}